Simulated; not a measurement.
{"formula": "NbSeCl3", "space_group": "P2/c", "property": "point defect", "of": {"defect": "S on Cl's site", "site": ["Cl", "4g", 0.2508, 0.0507, 0.8046]}, "method": {"name": "HSE06 supercell at one k-point, with the atoms held where r²SCAN+rVV10 left them after a search in PBEsol, and corrected for its size", "program": "VASP 6.6.1, with our DFT code for the band gap and the permittivities, and pydefect 0.10.1 for the correction"}, "notes": ["Charges from +1 to −3 were calculated, in a supercell of 80 atoms whose images lie 13.4 Å apart. There, at one mean-value k-point, away from Γ, VASP relaxed 17 defect structures with PBEsol, and then, with r²SCAN+rVV10, the best at each charge that the defect held. A relaxation stops, often at its first step in the second functional, once it is predicted to gain under 4 meV more in the first or 8 meV in the second, and that gain is counted. One that runs out of steps may have up to 50 meV left. The size correction (after Kumagai and Oba) uses a static permittivity of 4.6 to 8.7 by axis. Of three sites it is on the one that is lowest at a charge of −1, by 0.19 and 0.31 eV in PBEsol. Its other charges were started only there, and on another site its levels may differ.", "Only the nearest neighbours are listed, so longer bonds may be left out."], "caution": "Some of these results are doubtful; see the notes after them.", "values": {"host_band_gap_eV": 1.81, "stable_charges": [0, -1], "transition_levels": [{"charges": "0/-1", "above_valence_band_eV": 0.91, "below_conduction_band_eV": 0.9}]}, "structure": {"cell": {"a": 6.255, "b": 6.715, "c": 11.932, "beta": 98.67}, "sites": [["Nb", "4g", 0.0732, 0.145, 0.1459], ["Se", "4g", 0.1719, 0.429, 0.3016], ["Cl", "4g", 0.1563, 0.1793, 0.5446], ["Cl", "4g", 0.2508, 0.0507, 0.8046], ["Cl", "4g", 0.3612, 0.2905, 0.0673]], "relaxed_in": "r²SCAN+rVV10", "starting_structure": "a measured one from the Crystallography Open Database"}, "ground_state": {"method": "r²SCAN+rVV10", "program": "our DFT code", "energy_above_hull_meV_per_atom": 0, "magnetic_order": "none"}, "notes_on_the_results": {"notes": ["VASP then ran HSE06 on two of the defect's structures and on the perfect cell, with the atoms held. Those are the states that were stable in r²SCAN or might become so, and the hybrid hasn't tested any other charge. The valence-band top is the perfect cell's highest level, moved by r²SCAN's step from its k-point to the true top, and the gap of 1.8 eV is HSE06's by our DFT code.", "As the Fermi level rises through the gap, the defect's charge goes from 0 to −1. (0/−1) lies 0.91 eV above the valence-band top and 0.90 eV below the conduction-band bottom. No positive state was found to be stable in the gap.", "Counting from the valence-band top, the study from r²SCAN+rVV10's energies, in the same gap, has (0/−1) at 0.96 eV.", "At a charge of −1, it has 2 Nb at 2.35 to 2.45 Å, where Cl had 2 Nb at 2.43 to 2.56 Å. At a charge of 0, with one unpaired electron and 88% of the atoms' spin on two Nb, it has 2 Nb at 2.33 to 2.46 Å, where Cl had 2 Nb at 2.43 to 2.56 Å.", "At a charge of −1, HSE06 leaves a force of 0.7 eV/Å, net of any in the perfect cell, on an atom, so that state might gain up to some tenths of an eV by relaxing.", "The remaining notes are on the crystal's structure and ground state.", "At its size, the gap in r²SCAN+rVV10 is typically 20 to 40% too narrow, by our tests, and can be under half the real one."], "on_the_method": {"known_error": "Only two deep acceptors' levels were checked, which were 0.06 and 0.13 eV deeper than measured."}}, "run_times": {"this_property": ["Our DFT code, r²SCAN single point (20 atoms, 24 k-points): 12 s on 4 vCPUs (AMD EPYC).", "Our DFT code, r²SCAN single point (20 atoms, 90 k-points): 11 s on 16 vCPUs (AMD EPYC).", "Our DFT code, r²SCAN single point with band energies, 2 runs (20 atoms, 24 k-points): 15 s (bands at 33 k-points) and 19 s (bands at 76 k-points) on 16 vCPUs (AMD EPYC).", "Our DFT code, r²SCAN single point with band energies (20 atoms, 24 k-points, bands at 8 k-points): 16 s on 4 vCPUs (AMD EPYC).", "Our DFT code, HSE06 single point with band energies (20 atoms, 36 k-points, bands at 2 k-points): 4.6 min on 32 vCPUs (AMD EPYC).", "Our DFT code, r²SCAN single point with band energies (20 atoms, 50 k-points, bands at 4 k-points): 8 s on 16 vCPUs (AMD EPYC).", "Our DFT code, r²SCAN DFPT Γ-point phonons, permittivity and Born charges with their ground state (20 atoms, 48 k-points, further k-points of its own for the field's response): 2.5 min on 16 vCPUs (AMD EPYC).", "pydefect, finite-size charge corrections, 18 runs: 2 to 3 s each on 4 vCPUs (AMD EPYC), summing to 38 s.", "Its runs, timed or not, include those on the perfect crystal, and the semilocal search for the defect's structures."]}}